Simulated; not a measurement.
{"material": "amorphous Sb₄₀Si₂₂Se₃₈", "family": "infrared chalcogenide glasses", "design": {"base": "Se", "second": "Si", "second_percent": 22, "third": "Sb", "third_percent": 40, "fourth": null, "fourth_percent": 0}, "nominal_atomic_percent": {"Sb": 40.0, "Se": 38.0, "Si": 22.0}, "method": "One cell of this glass, which learned potentials quenched from the melt and DFT then relaxed. One cell's values scatter about the glass's. The melts were cooled under a load, which was chosen to bring six trial glasses near their measured densities. So fast a quench leaves more disorder than a real glass has, and the composition may really crystallise or unmix. The cells were relaxed in r²SCAN+rVV10 at one k-point, without spin, first by VASP and then more tightly by our DFT code, which moved this cell's atoms by up to 0.06 Å. The density, the neighbours, the spectrum and HSE06's levels are our DFT code's, of the cells as it left them. The moduli, the formation energy and any dielectric constant are VASP's, of the cells as VASP had left them. A cell counts as relaxed if no force is over 0.15 eV/Å. A learned potential proposes how the ions follow a strain or a field, and directions in which it slides are pinned. That can leave one cell's modulus a fifth too high. The moduli are Voigt's averages, an upper bound. Neighbours are counted within 0.4 Å of the sum of their covalent radii but not across four-membered rings, and their means are over the atoms. The mean bond length averages each kind of bond's median. The formation energy is from the elements' crystals and molecules, whose runs had their own cutoff and k-meshes, with no correction. The electrons' responses are plain r²SCAN's. The spectrum is our DFT code's, of independent electrons on a 2×2×2 mesh, with the empty bands raised by HSE06's shift. Tauc's line is fitted where α is 100,000 to 400,000 per cm. The index is at 1550 nm, from that spectrum alone. The index leaves out the defects' absorption, below the Tauc gap or under 0.25 eV in r²SCAN. From that cut up to the foot of the range of Tauc's fit, or to 0.2 eV above the cut if that is higher, ε₂ is capped by a curve of Tauc's form, (1 − cut/E)², which is scaled to meet the spectrum there, so that ε₂ falls to zero with no step. That shape is a choice. The cut, and the share of ε₂ that the cap keeps, are the whole glass's. A nearly gapless cell's index can be a fifth from the others'. In plain r²SCAN this cell's gap is 0.32 eV at Γ, but 0.24 eV on the spectrum's mesh, so a gap at Γ overstates its band gap.", "check_against_measurements": {"summary": "Against measurements on chalcogenide films and glasses, this method's mean error, and its root-mean-square error in a change, were: density 3% low and 4% (32 cases, and 1 with no value); Young's modulus 14% low and 20% (32 cases); index 7% high and 11% (18 cases); dielectric constant κ 4% high and 24% (8 cases, and 2 with no value); Tauc gap 22% low and 29% (27 cases). Over amorphous materials of all sorts, they were 1% high and 2% for 50 bond lengths, and 1% high and 13% for 53 coordination numbers. Between like materials the Tauc gap did no better than predicting no change. There were too few cases to judge dielectric constant κ. No formation energy or thermal conductivity was compared. The check didn't have the cap on the spectrum, or our DFT code's relaxation, spectra and levels, so the errors with those are untested.", "properties": {"density": {"bar": "met", "least_change_taken_as_resolved": "10%"}, "Young's modulus": {"bar": "missed, with an error in a change of 20%, against a bar of 13% and 44% for predicting no change", "least_change_taken_as_resolved": "22%"}, "refractive index": {"bar": "missed, with an error in a change of 11%, against a bar of 3.5% and 22% for predicting no change", "least_change_taken_as_resolved": "13%"}, "mean bond length": {"bar": "missed, with an error in a change of 2.7% among films, against a bar of 2% and 22% for predicting no change", "least_change_taken_as_resolved": "4%"}, "mean coordination number": {"bar": "missed, with an error in a change of 13% (15% among films), against a bar of 10% and 69% for predicting no change", "least_change_taken_as_resolved": "17%"}}, "failed": {"Tauc gap, between like materials": "an error in a change of 29%, against a bar of 9% and 24% for predicting no change"}}, "caution": "Some of these results are doubtful; see the notes after them.", "atoms_in_the_cell": {"Sb": 40, "Se": 38, "Si": 22}, "density_g_per_cm3": 4.659, "youngs_modulus_gpa": null, "mean_coordination": 2.82, "mean_bond_length_angstrom": 2.552, "formation_energy_ev_per_atom": -0.134, "refractive_index": 3.608, "tauc_gap_ev": null, "bulk_modulus_gpa": null, "shear_modulus_gpa": null, "hse06_gap_between_levels_at_gamma_ev": 0.485, "failures": ["It gave no response to a field. As VASP had left it, its ε∞ was very uneven or far too large, as a level in the gap can make it, and is left out."], "structure_from_the_learned_potential": {"cubic_cell_side_angstrom": 14.383, "positions_angstrom": {"Sb": [[12.918, 3.464, 9.369], [3.626, 13.049, 3.6], [13.594, 10.493, 8.326], [12.83, 2.858, 5.488], [14.132, 0.529, 6.607], [13.471, 8.905, 1.535], [2.57, 2.349, 9.643], [13.392, 11.358, 11.113], [7.416, 10.726, 6.396], [4.019, 0.109, 7.839], [11.185, 13.169, 2.994], [6.769, 8.816, 8.431], [12.691, 8.157, 9.826], [2.97, 10.379, 7.569], [1.781, 9.502, 2.317], [12.542, 5.818, 11.969], [11.895, 13.749, 10.809], [3.892, 8.08, 11.08], [14.242, 0.926, 9.452], [4.424, 5.752, 9.407], [1.024, 0.215, 12.7], [1.552, 6.119, 8.571], [1.743, 12.814, 8.489], [14.037, 13.846, 3.025], [4.847, 10.434, 9.718], [12.907, 6.479, 7.553], [11.592, 3.06, 11.866], [1.196, 12.225, 4.842], [1.504, 13.242, 0.911], [14.066, 11.257, 14.266], [3.57, 1.512, 12.199], [0.847, 4.408, 10.741], [9.8, 8.443, 10.161], [2.379, 0.978, 5.646], [2.201, 9.96, 13.848], [0.192, 7.823, 13.448], [1.764, 12.187, 11.3], [4.801, 12.133, 6.222], [5.433, 6.77, 6.951], [10.851, 10.638, 7.623]], "Se": [[3.288, 7.706, 5.668], [2.867, 3.528, 6.397], [7.653, 2.359, 10.425], [0.248, 4.58, 1.066], [9.452, 10.711, 11.374], [8.157, 11.884, 1.649], [8.223, 13.091, 8.844], [4.69, 10.895, 2.449], [6.839, 3.11, 6.764], [9.672, 6.977, 5.835], [7.944, 14.111, 5.298], [9.527, 2.963, 4.072], [3.254, 5.12, 13.191], [5.87, 10.958, 13.265], [5.34, 14.072, 0.414], [13.223, 8.323, 5.604], [8.659, 1.243, 1.119], [9.378, 4.988, 8.942], [5.004, 7.615, 0.999], [11.25, 13.141, 0.327], [5.852, 1.539, 3.625], [11.806, 6.154, 2.788], [4.917, 13.908, 11.059], [8.07, 6.63, 2.477], [3.132, 2.303, 1.665], [6.671, 9.08, 4.473], [12.157, 2.402, 1.576], [11.199, 12.986, 6.464], [6.261, 3.793, 0.614], [14.132, 5.087, 5.077], [6.668, 6.349, 12.496], [8.316, 13.718, 12.519], [10.265, 8.375, 14.333], [1.456, 8.271, 10.117], [5.284, 5.093, 3.912], [10.333, 9.507, 3.519], [10.223, 1.693, 7.715], [9.754, 4.591, 0.218]], "Si": [[5.98, 11.933, 0.956], [8.448, 2.976, 8.379], [5.027, 3.344, 2.489], [9.282, 3.902, 11.003], [10.187, 12.08, 9.686], [8.802, 5.462, 12.69], [10.383, 1.33, 2.605], [10.348, 7.153, 12.37], [1.851, 4.429, 4.588], [7.675, 1.969, 4.939], [13.738, 2.012, 3.208], [9.325, 14.064, 7.122], [3.247, 6.163, 3.988], [5.256, 5.689, 14.172], [1.294, 3.257, 2.646], [11.374, 7.705, 4.472], [2.932, 7.221, 1.927], [8.624, 8.099, 4.112], [9.029, 13.535, 0.303], [6.103, 13.185, 12.827], [1.734, 6.105, 0.261], [10.035, 6.563, 1.361]]}}, "structure_relaxed_by_dft": {"cubic_cell_side_angstrom": 14.464, "positions_angstrom": {"Sb": [[12.87, 3.576, 9.502], [3.655, 12.986, 3.684], [13.576, 10.455, 8.299], [12.909, 3.038, 5.512], [14.107, 0.674, 6.594], [13.566, 9.012, 1.445], [2.583, 2.341, 9.65], [13.57, 11.339, 11.152], [7.298, 10.814, 6.463], [3.92, 0.002, 7.806], [11.291, 13.281, 2.985], [6.709, 8.834, 8.427], [12.731, 8.204, 9.972], [2.719, 10.299, 7.768], [1.778, 9.466, 2.415], [12.634, 5.769, 12.17], [12.061, 13.736, 10.836], [3.897, 7.943, 11.096], [14.165, 1.001, 9.409], [4.578, 5.663, 9.459], [1.081, 0.268, 12.776], [1.507, 6.165, 8.428], [1.641, 12.882, 8.591], [14.126, 13.99, 3.024], [4.767, 10.352, 9.765], [12.941, 6.465, 7.719], [11.597, 3.05, 11.981], [1.17, 12.309, 4.822], [1.528, 13.397, 0.941], [14.264, 11.362, 14.308], [3.639, 1.558, 12.224], [0.888, 4.47, 10.654], [9.847, 8.454, 10.249], [2.316, 0.975, 5.615], [2.302, 9.943, 14.07], [0.282, 7.878, 13.496], [1.829, 12.315, 11.406], [4.589, 12.003, 6.287], [5.456, 6.712, 6.998], [10.857, 10.739, 7.589]], "Se": [[3.433, 7.781, 5.619], [2.922, 3.496, 6.416], [7.69, 2.36, 10.457], [0.26, 4.589, 1.066], [9.624, 10.783, 11.437], [8.181, 11.952, 1.599], [8.33, 13.204, 8.954], [4.695, 10.922, 2.333], [6.935, 3.186, 6.769], [9.688, 7.04, 5.847], [7.94, 14.185, 5.413], [9.613, 2.909, 4.121], [3.301, 5.053, 13.301], [5.924, 11.094, 13.255], [5.377, 14.185, 0.374], [13.287, 8.326, 5.744], [8.734, 1.236, 1.125], [9.39, 5.039, 9.061], [4.971, 7.627, 1.001], [11.328, 13.184, 0.322], [5.892, 1.54, 3.65], [11.872, 6.244, 2.814], [5.026, 14.087, 11.064], [8.114, 6.851, 2.439], [3.153, 2.281, 1.737], [6.743, 9.243, 4.454], [12.232, 2.443, 1.609], [11.274, 13.113, 6.494], [6.315, 3.815, 0.678], [14.3, 5.211, 5.114], [6.752, 6.5, 12.709], [8.401, 13.866, 12.578], [10.422, 8.414, 14.345], [1.462, 8.199, 10.142], [5.34, 5.11, 3.948], [10.467, 9.615, 3.599], [10.299, 1.735, 7.768], [9.749, 4.656, 0.292]], "Si": [[6.004, 12.028, 0.891], [8.509, 3.018, 8.426], [5.057, 3.356, 2.535], [9.3, 3.913, 11.111], [10.292, 12.13, 9.703], [8.822, 5.474, 12.809], [10.456, 1.341, 2.605], [10.425, 7.112, 12.418], [1.906, 4.45, 4.631], [7.721, 1.952, 4.978], [13.822, 2.104, 3.251], [9.393, 14.183, 7.193], [3.305, 6.174, 3.991], [5.287, 5.69, 14.289], [1.326, 3.314, 2.67], [11.453, 7.763, 4.551], [2.909, 7.207, 1.939], [8.707, 8.245, 4.139], [9.099, 13.602, 0.282], [6.171, 13.334, 12.86], [1.766, 6.095, 0.245], [10.103, 6.664, 1.373]]}}, "structure_as_vasp_had_left_it": {"cubic_cell_side_angstrom": 14.457, "positions_angstrom": {"Sb": [[12.875, 3.586, 9.482], [3.671, 12.982, 3.682], [13.583, 10.459, 8.288], [12.878, 3.039, 5.51], [14.094, 0.678, 6.598], [13.537, 9.012, 1.448], [2.636, 2.367, 9.652], [13.551, 11.341, 11.15], [7.329, 10.81, 6.471], [3.927, 0.021, 7.809], [11.275, 13.266, 2.992], [6.717, 8.833, 8.445], [12.749, 8.197, 9.959], [2.729, 10.292, 7.777], [1.766, 9.476, 2.415], [12.63, 5.772, 12.144], [12.029, 13.745, 10.828], [3.918, 7.952, 11.119], [14.167, 0.997, 9.424], [4.598, 5.666, 9.462], [1.085, 0.289, 12.778], [1.548, 6.168, 8.435], [1.642, 12.886, 8.588], [14.119, 13.978, 3.031], [4.778, 10.371, 9.781], [12.96, 6.455, 7.694], [11.595, 3.039, 11.965], [1.189, 12.326, 4.858], [1.537, 13.388, 0.946], [14.241, 11.366, 14.295], [3.663, 1.563, 12.241], [0.91, 4.463, 10.656], [9.857, 8.437, 10.21], [2.315, 0.981, 5.608], [2.296, 9.946, 14.055], [0.268, 7.876, 13.487], [1.826, 12.315, 11.408], [4.607, 12.003, 6.297], [5.467, 6.717, 6.988], [10.853, 10.728, 7.57]], "Se": [[3.429, 7.786, 5.617], [2.89, 3.519, 6.435], [7.679, 2.349, 10.452], [0.257, 4.583, 1.062], [9.6, 10.763, 11.41], [8.181, 11.932, 1.603], [8.312, 13.19, 8.932], [4.696, 10.899, 2.345], [6.913, 3.171, 6.766], [9.702, 7.027, 5.841], [7.938, 14.174, 5.391], [9.595, 2.917, 4.11], [3.296, 5.052, 13.292], [5.925, 11.064, 13.255], [5.368, 14.156, 0.381], [13.294, 8.337, 5.722], [8.72, 1.228, 1.121], [9.373, 5.031, 9.048], [4.967, 7.626, 1.002], [11.323, 13.177, 0.322], [5.873, 1.54, 3.65], [11.869, 6.244, 2.795], [5.018, 14.064, 11.065], [8.105, 6.836, 2.439], [3.141, 2.279, 1.737], [6.743, 9.228, 4.47], [12.222, 2.437, 1.604], [11.271, 13.109, 6.48], [6.309, 3.813, 0.682], [14.268, 5.214, 5.085], [6.746, 6.493, 12.701], [8.392, 13.843, 12.573], [10.406, 8.411, 14.328], [1.475, 8.191, 10.173], [5.324, 5.108, 3.951], [10.455, 9.608, 3.587], [10.287, 1.729, 7.762], [9.744, 4.649, 0.283]], "Si": [[6.003, 12.0, 0.897], [8.493, 3.008, 8.418], [5.043, 3.356, 2.534], [9.291, 3.905, 11.097], [10.275, 12.121, 9.688], [8.816, 5.465, 12.794], [10.443, 1.341, 2.602], [10.409, 7.109, 12.401], [1.892, 4.46, 4.634], [7.708, 1.951, 4.97], [13.808, 2.102, 3.251], [9.384, 14.172, 7.176], [3.293, 6.179, 3.989], [5.282, 5.687, 14.284], [1.318, 3.314, 2.676], [11.458, 7.763, 4.538], [2.902, 7.209, 1.937], [8.705, 8.23, 4.139], [9.092, 13.585, 0.283], [6.163, 13.306, 12.859], [1.761, 6.093, 0.245], [10.091, 6.66, 1.364]]}}, "notes_on_the_results": {"known_limit": "A later test found that the cells of amorphous Sb₄₀Si₂₂Se₃₈ have partly unmixed. On average, Sb is 64% of the atoms in a cell's richer half and 18% in the other, where a random mix would give about 48% and 32%. The means over the cells may therefore depend on their size, and needn't be a uniform film's.", "why_null": "Values of tauc_gap_ev that aren't known to be sound are left out. Values of youngs_modulus_gpa, bulk_modulus_gpa and shear_modulus_gpa that aren't known to be sound are left out."}, "run_times": ["melt and quench on a learned NEP in LAMMPS, and an anneal on PET-MAD-S 1.6, 6 runs (100 atoms): 661 to 1,560 s each on 4 vCPUs (AMD EPYC, Intel Xeon).", "r²SCAN+rVV10 relaxation in our DFT code, 6 runs (100 atoms): 78 to 220 s each on 8 vCPUs (AMD EPYC, Intel Xeon).", "r²SCAN optical spectrum and HSE06 levels in our DFT code, 6 runs (100 atoms): 105 to 215 s each on 16 vCPUs (AMD EPYC, Intel Xeon)."]}